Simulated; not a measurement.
{"formula": "FrCoAlF6", "space_group": "Imma", "property": "effective masses", "method": {"name": "r²SCAN+U without spin–orbit coupling or phonons, as the bare bands' conductivity masses, averaged over each edge's carriers at 300 K", "program": "The DFT code and BoltzTraP2 26.3.1"}, "notes": ["A carrier's mass is the harmonic mean over directions.", "The distance to the next band is the least at one k-point, among the states within 0.1 eV of the edge.", "The moments are held in their order, which a real crystal may have lost at 300 K. Another order, even of nearly the same energy, can halve or double a heavy mass.", "Values are capped at 50 mₑ. A heavier mass is only rough, and the interpolation's noise can make it far too light.", "These masses can depend strongly on the U, and with the same U two codes differed by a quarter in one of our tests. Real carriers in such a crystal may hop as small polarons, which are left out.", "Coordinates of k are in the reciprocal axes of the conventional cell.", "The remaining notes are on the crystal's structure and ground state.", "Nearly all the compounds of Fr from which the hull is built are copies of like elements' compounds, so a missing competing phase is likelier than usual.", "In our tests on five chlorides and bromides, the gap in r²SCAN with a U was up to 1.5 eV too narrow. We have tested no fluoride, whose gap may be several eV too narrow.", "r²SCAN+U can choose the wrong magnetic order, or give one to a crystal that really has none."], "caution": "Some of these results are doubtful; see the notes after them.", "structure": {"cell": {"a": 7.102, "b": 7.363, "c": 10.155}, "sites": [["Fr", "4e", 0, 0.25, 0.6182], ["Co", "4a", 0, 0, 0], ["Al", "4c", 0.25, 0.25, 0.25], ["F", "4e", 0, 0.25, 0.294], ["F", "4e", 0, 0.25, 0.9213], ["F", "16j", 0.2108, 0.0769, 0.1284]], "relaxed_in": "r²SCAN+U (U = 2.3 eV on Co)", "starting_structure": "a guess, made by putting other elements into another crystal's structure, with its cell estimated from like compounds, by learned potentials and a fit to DFT's volumes"}, "values": {"electron_mass_mₑ": "over 50", "electron_masses_by_direction_mₑ": {"along b": "over 50", "along c": "over 50", "along a": "over 50"}, "electron_density_of_states_mass_mₑ": 40, "effective_density_of_conduction_states_at_300_K_per_cm3": 6.4e+21, "conduction_bottom_at": "zone-boundary point k = (0, 0.5, 0.5)", "distance_to_the_next_conduction_band_of_its_spin_eV": 0.94, "hole_mass_mₑ": 32, "hole_masses_by_direction_mₑ": {"along b": 11, "along a": "over 50", "along c": "over 50"}, "hole_density_of_states_mass_mₑ": 23, "effective_density_of_valence_states_at_300_K_per_cm3": 2.8e+21, "valence_top_at": "Γ", "distance_to_the_next_valence_band_of_its_spin_eV": 0.11}, "ground_state": {"method": "r²SCAN+U", "program": "dft", "energy_above_hull_meV_per_atom": 0, "magnetic_order": "antiferromagnetic"}, "notes_on_the_results": {"notes": ["The conduction band comes within 0.02 eV of its bottom at the zone-boundary point k = (0, 0, 1) too.", "Electrons, whose edge lies at the zone-boundary point k = (0, 0.5, 0.5): 1900 mₑ along b, 3300 along c and 3800 along a, with a harmonic mean of 2800. Their band comes within 0.02 eV of that edge at the zone-boundary point k = (0, 0, 1), where the gap counts as direct. Their density-of-states mass, with all bands and valleys, is 40.2 mₑ. At the edge's own wavevector, the next band of its spin lies 1.19 eV higher. Among the states within 0.1 eV of the edge, that vertical distance falls to about 0.94 eV.", "The valence band comes within 0.02 eV of its top at the zone-boundary point k = (0, 0, 1) too.", "Holes, whose edge lies at Γ: 11.1 mₑ along b, 340 along a and 8600 along c, with a harmonic mean of 32.3. Their band comes within 0.02 eV of that edge at the zone-boundary point k = (0, 0, 1), where the gap counts as direct. Their density-of-states mass, with all bands and valleys, is 23.0 mₑ. At the edge's own wavevector, the next band of its spin lies 0.13 eV lower. Among the states within 0.1 eV of the edge, that vertical distance falls to about 0.11 eV."], "on_the_method": {"known_error": "We have no test on magnets or on bands as narrow as its electrons' and holes', whose masses depend strongly on the functional and the U, and whose real carriers often hop as small polarons."}}, "run_times": {"this_property": ["r²SCAN+U single point with band energies, 5 runs (18 atoms, 144 k-points, spin-polarised): from 24 s (bands at 57 k-points) to 2.0 min (bands at 320 k-points) on 16 vCPUs, summing to 5.5 min.", "BoltzTraP2, band interpolation and Boltzmann transport (18 atoms, 6 bands, 136 irreducible k-points): 4 s on 4 vCPUs (AMD EPYC).", "Together these used 88 vCPU-minutes."]}}